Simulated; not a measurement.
{"formula": "CaPdCuAs2", "space_group": "I-4m2", "property": "optical response and colour of a metal", "method": {"name": "r²SCAN", "program": "dft", "known_error": "In our tests on 21 metals, its reflectance near 633 nm missed the measured one by 4 percentage points in the median, but by 19 to 28 in copper, TiN and AuAl₂, and in an earlier test by 38 in VN."}, "notes": ["The spectrum is that of independent particles, without local fields or spin–orbit coupling. The free electrons' damping isn't calculated, but taken as 0.1 eV. The transitions between bands are smeared by 0.1 eV, and their lifetimes, which would smooth peaks and dips, are left out.", "r²SCAN puts the filled d bands of Cu too high, so any transitions from them begin too low, in a true metal by some tenths of an eV.", "The lowest plasmon is taken as the first energy at which ε₁ rises through zero with an ε₂ under 2, or under 5 if that zero is sharp. The strongest peak of energy loss can lie far higher. Over 8 eV ε₁ often grazes zero, so the plasmon can be many eV wide, and another zero could have counted. Its energy hasn't been tested against measurement."], "structure": {"cell": {"a": 4.18, "c": 10.459}, "sites": [["Ca", "2a", 0, 0, 0], ["Pd", "2c", 0, 0.5, 0.25], ["Cu", "2d", 0, 0.5, 0.75], ["As", "4e", 0, 0, 0.3813]], "relaxed_in": "r²SCAN", "starting_structure": "a calculated one from the Alexandria database"}, "values": {"unscreened_plasma_energy_of_free_electrons_eV": 4.38, "least_unscreened_plasma_energy_over_polarisations_eV": 4.29, "polarisation_of_plasmon_and_onset": "none, as they are those of the mean ε", "lowest_plasmon_eV": 15.18, "interband_onset_eV": null, "reflectance_percent": {"450 nm": 42, "550 nm": 45, "633 nm": 48, "650 nm": 48}, "permittivity_at_633_nm": {"ε1": -4.3, "ε2": 14}, "dip_in_reflectance": {"wavelength_nm": 460, "reflectance_percent": 42}, "interband_ε2": {"0.5 eV": 11, "0.75 eV": 11, "1 eV": 13, "1.25 eV": 18, "1.5 eV": 28, "2 eV": 13, "3 eV": 11, "5 eV": 6.6}, "plasmonic_quality_−ε1/ε2_at_633_nm": 0.31, "colour_CIELAB": {"L*": 73, "a*": 2, "b*": 3, "C*": 3}, "sunlight_absorbed_by_an_opaque_piece_percent": 50, "daylight_through_a_10_nm_film_percent": 38, "width_of_hyperbolic_range_eV": 0.18, "absorption_of_a_small_sphere_in_water_um2_per_um3": {"400 to 700 nm": 16, "700 to 1350 nm": 8.6}, "mean_interband_ε2_from_800_to_2500_nm": 16}, "ground_state": {"method": "r²SCAN", "program": "dft", "energy_above_hull_meV_per_atom": 40, "magnetic_order": "none"}, "notes_on_the_results": {"notes": ["A reflectance is a flat surface's at normal incidence, and the colour is that of its mirror reflection in daylight. They and ε are means over polarisations. The film is free-standing, and the sunlight is AM1.5G. The sphere is far smaller than the wavelength, and a value for a range is a mean over photon energy. The dip is the lowest clear local minimum from 390 to 750 nm, and its place is only rough.", "The crystal is so anisotropic that the film is calculated from the whole tensor of ε, and not from its mean. The film's value is the daylight that passes through flat grains which are much wider than the wavelength, averaged over all their orientations, for unpolarised light that falls face on. A single crystal 10 nm thick would pass 35 to 49%, depending on its orientation. A film whose grains are far smaller than its thickness would pass 37%, by Bruggeman's effective medium. We haven't tested either model of the grains against a measured film, and grains of a size between them can give a value outside both.", "The free electrons' plasma energy is 4.38 eV (4.3 across c and 4.6 along c). The mean ε₁ first rises through zero at 0.92 eV, but with an ε₂ of 13 that is too damped to count as a plasmon. The lowest zero that is sharp, or has little loss, is the plasmon at 15.18 eV.", "Up to 8 eV, the mean ε₂ of the transitions between bands has local peaks of 28 at 1.5 eV and 11 at 3.0 eV. It is already over 1 at 0.3 eV, the lowest energy that is looked at, so no onset is given. A clear window, in which it stays under 1 just above the plasmon, is looked for only where the plasmon lies under 5 eV.", "At 633 nm, by axis, ε is 4.2 + 8.7i across c and −21 + 24i along c. Depending on the polarisation, it reflects 34% across c and 75% along c, a contrast of 41 points.", "Between 0.5 and 5 eV, a small sphere of it in water absorbs with its most prominent peak at 1.17 eV, where its cross-section for each volume is 11 μm² per μm³ and ε is −1.6 + 7.8i for the polarisation that absorbs most. By 5 eV that cross-section has risen further, to 59. The sphere's plasmon needs ε₁ near −3.5 and a small ε₂.", "From 2.36 eV to 2.54 eV the crystal is hyperbolic: ε₁ is negative for one polarisation and positive for another, and in both larger in size than ε₂. The loss matters least at 2.44 eV, where ε is 7.9 + 6.4i across c and −10 + 7.5i along c. Its lower end is set by the positive ε₁, and just beyond it ε is 6.1 + 6.2i across c. Its upper end is set by the negative ε₁, and just beyond it ε is −6.9 + 7.0i along c."]}, "run_times": {"this_property": ["r²SCAN single point with independent-particle optics (5 atoms, 864 k-points, 77 bands, k·p interpolation between the k-points): 62 s on 4 vCPUs (AMD EPYC)."]}}